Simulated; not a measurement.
{"formula": "Ca5Rh2Zn5", "space_group": "C2/m", "property": "optical response and colour of a metal", "method": {"name": "r²SCAN", "program": "dft", "known_error": "In our tests on 21 metals, its reflectance near 633 nm missed the measured one by 4 percentage points in the median, but by 19 to 28 in copper, TiN and AuAl₂, and in an earlier test by 38 in VN."}, "notes": ["The spectrum is that of independent particles, without local fields or spin–orbit coupling. The free electrons' damping isn't calculated, but taken as 0.1 eV. The transitions between bands are smeared by 0.1 eV, and their lifetimes, which would smooth peaks and dips, are left out.", "A reflectance is a flat surface's at normal incidence, and the colour is that of its mirror reflection in daylight. They and ε are means over polarisations. The film is free-standing and has that mean ε, and the sunlight is AM1.5G. The sphere is far smaller than the wavelength, and a value for a range is a mean over photon energy.", "The lowest plasmon is taken as the first energy at which ε₁ rises through zero with an ε₂ under 2, or under 5 if that zero is sharp. The strongest peak of energy loss can lie far higher. Over 8 eV ε₁ often grazes zero, so the plasmon can be many eV wide, and another zero could have counted. Its energy hasn't been tested against measurement."], "values": {"unscreened_plasma_energy_of_free_electrons_eV": 3.7, "least_unscreened_plasma_energy_over_polarisations_eV": 2.95, "polarisation_of_plasmon_and_onset": "in the direction in which the crystal conducts best", "lowest_plasmon_eV": 11.04, "interband_onset_eV": null, "reflectance_percent": {"450 nm": 55, "550 nm": 57, "633 nm": 58, "650 nm": 59}, "permittivity_at_633_nm": {"ε1": -5.6, "ε2": 12}, "interband_ε2": {"0.5 eV": 76, "0.75 eV": 47, "1 eV": 27, "1.25 eV": 21, "1.5 eV": 16, "2 eV": 12, "3 eV": 7.6, "5 eV": 3.0}, "plasmonic_quality_−ε1/ε2_at_633_nm": 0.48, "colour_CIELAB": {"L*": 80, "a*": 0, "b*": 3, "C*": 3}, "sunlight_absorbed_by_an_opaque_piece_percent": 35, "daylight_through_a_10_nm_film_percent": 36, "width_of_hyperbolic_range_eV": 0.0, "absorption_of_a_small_sphere_in_water_um2_per_um3": {"400 to 700 nm": 27, "700 to 1350 nm": 6.4}, "mean_interband_ε2_from_800_to_2500_nm": 34}, "structure": {"cell": {"a": 15.584, "b": 4.132, "c": 11.462, "beta": 130.82}, "sites": [["Ca", "2a", 0, 0, 0], ["Ca", "4i", 0.2969, 0, 0.4173], ["Ca", "4i", 0.3803, 0, 0.1804], ["Rh", "4i", 0.3924, 0, 0.7447], ["Zn", "2c", 0, 0, 0.5], ["Zn", "4i", 0.0636, 0, 0.3287], ["Zn", "4i", 0.289, 0, 0.8402]], "relaxed_in": "r²SCAN", "starting_structure": "a calculated one from the Alexandria database"}, "ground_state": {"method": "r²SCAN", "program": "dft", "energy_above_hull_meV_per_atom": 71, "magnetic_order": "none"}, "notes_on_the_results": {"notes": ["The free electrons' plasma energy is 3.70 eV (4.2 at 8° from a, 3.8 along b and 2.9 nearly perpendicular to the ab plane). The plasmon is given for light polarised in the direction in which the crystal conducts best. With the transitions between bands, the lowest plasmon lies at 11.04 eV, where that polarisation's ε₁ rises through zero and ε₂, with the free electrons' part, is 0.66.", "For light polarised in the direction in which the crystal conducts best, the ε₂ of the transitions between bands is already over 1 at 0.3 eV, the lowest energy that is looked at, so no onset is given. A clear window, in which it stays under 1 just above the plasmon, is looked for only where the plasmon lies under 5 eV.", "At 633 nm, by axis, ε is −9.5 + 9.0i at 20° from c, −6.5 + 14i along b and −0.76 + 12i at 61° from a. Depending on the polarisation, the reflectance runs from 47 to 68%, a contrast of 21 points.", "The absorption of a small sphere of it in water has no strong, clear peak between 0.5 and 5 eV, but rises to 122 μm² per μm³ by 5 eV. The sphere's plasmon needs ε₁ near −3.5 and a small ε₂.", "From 7.10 eV to 7.29 eV, ε₁ is negative for one polarisation and positive for another, and that is the widest of several such stretches. But to count as hyperbolic it has to be larger in size than ε₂ in both, and no such range is 0.05 eV wide. Within that stretch it comes nearest at 7.24 eV, where ε is −0.61 + 2.1i at 12° from a and 0.05 + 2.3i along b."]}, "run_times": {"this_property": ["r²SCAN single point with independent-particle optics (12 atoms, 240 k-points, 188 bands, k·p interpolation between the k-points): 1.7 min on 16 vCPUs (AMD EPYC)."]}}